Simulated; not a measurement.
{"formula": "KAlSn2F8", "space_group": "P-1", "property": "effective masses", "method": {"name": "r²SCAN without spin–orbit coupling or phonons, as the bare bands' conductivity masses, averaged over each edge's carriers at 300 K", "program": "The DFT code and BoltzTraP2 26.3.1", "known_error": "In our tests against HSE06 with spin–orbit coupling, r²SCAN's mean masses were 8% off for the electrons of 12 semiconductors and 13% off for the holes of nine, which were mostly too light."}, "notes": ["A carrier's mass is the harmonic mean over directions.", "The distance to the next band is the least at one k-point, among the states within 0.1 eV of the edge.", "Spin–orbit coupling on its heavy atoms can change the masses markedly.", "Coordinates of k are in the reciprocal axes of the conventional cell.", "The remaining notes are on the crystal's structure and ground state.", "The gap of a halide in r²SCAN is typically 25 to 35% too narrow, by our tests."], "values": {"electron_mass_mₑ": 1.1, "electron_masses_by_direction_mₑ": {"at 16° from c": 0.68, "at 23° from a": 1.4, "at 8° from the normal to the ac plane": 2.1}, "electron_density_of_states_mass_mₑ": 2.2, "effective_density_of_conduction_states_at_300_K_per_cm3": 8.1e+19, "conduction_bottom_at": "near k = (−0.39, 0.14, 0.54)", "distance_to_the_next_conduction_band_eV": 0.4, "hole_mass_mₑ": 1.9, "hole_masses_by_direction_mₑ": {"at 10° from [101]": 0.95, "at 19° from the normal to the ac plane": 2.8, "at 20° from [10−1]": 6.5}, "hole_density_of_states_mass_mₑ": 3.7, "effective_density_of_valence_states_at_300_K_per_cm3": 1.8e+20, "valence_top_at": "near k = (−0.18, 0.2, 0.17)", "distance_to_the_next_valence_band_eV": 0.77}, "structure": {"cell": {"a": 5.023, "b": 7.263, "c": 6.052, "alpha": 71.09, "beta": 97.53, "gamma": 75.53}, "sites": [["K", "1d", 0.5, 0, 0], ["Al", "1b", 0, 0, 0.5], ["Sn", "2i", 0.2367, 0.401, 0.2848], ["F", "2i", -0.0399, 0.8133, 0.3774], ["F", "2i", 0.1165, 0.1428, 0.2412], ["F", "2i", 0.3621, 0.8505, 0.6567], ["F", "2i", 0.2296, 0.4472, -0.0817]], "relaxed_in": "r²SCAN", "starting_structure": "a calculated one from the Alexandria database"}, "ground_state": {"method": "r²SCAN", "program": "dft", "energy_above_hull_meV_per_atom": 18, "magnetic_order": "none"}, "run_times": {"this_property": ["r²SCAN single point with band energies, 5 runs (12 atoms, 48 k-points): from 7 s (bands at 164 k-points) to 18 s (bands at 320 k-points) on 16 vCPUs (Intel Xeon), summing to 54 s.", "r²SCAN single point with band energies (12 atoms, 48 k-points, bands at 1 k-point): 11 s on 4 vCPUs (Intel Xeon).", "BoltzTraP2, band interpolation and Boltzmann transport (12 atoms, 3 bands, 676 irreducible k-points): 10 s on 4 vCPUs (Intel Xeon).", "Together these used 16 vCPU-minutes."]}}